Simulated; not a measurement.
{"formula": "Sr2SnBi4", "space_group": "P-4m2", "property": "Mössbauer parameters", "of": {"nucleus": "119Sn"}, "method": {"name": "r²SCAN+rVV10", "program": "dft", "known_error": "In our tests its isomer shifts missed 27 measured ones by 0.12 mm/s on average, and its splittings were typically a quarter off, and too large for tin(II)."}, "notes": ["The parameters are for atoms at rest. Velocities are for the γ ray of 23.87 keV. The splitting has the sign of eQVzz, for the excited level's tabulated quadrupole moment Q of −132 mb (Stone, IAEA, INDC(NDS)-0833, 2021).", "The isomer shift is against CaSnO₃ or SnO₂, from the density at the nucleus by a straight line that is fitted to the measured shifts of 27 sites. How well it ranks similar crystals hasn't been tested.", "Spin–orbit coupling is left out, which can move the gradients at and beside Sn and Bi. In our tests it moved some heavy elements' by next to nothing, and Bi's in Bi₂Se₃ by over half."], "values": {"sites": {"Sn": {"isomer_shift_mm_per_s": 2.1, "quadrupole_splitting_mm_per_s": 0.1, "Vzz_1e21_V_per_m2": -1.26, "asymmetry": 0, "Vzz_axis": "along c"}}}, "structure": {"cell": {"a": 4.633, "c": 11.199}, "sites": [["Sr", "2g", 0, 0.5, 0.2608], ["Sn", "1a", 0, 0, 0], ["Bi", "1c", 0.5, 0.5, 0.5], ["Bi", "1d", 0, 0, 0.5], ["Bi", "2g", 0, 0.5, 0.8326]], "relaxed_in": "r²SCAN+rVV10", "starting_structure": "a calculated one from the Alexandria database"}, "ground_state": {"method": "r²SCAN+rVV10", "program": "dft", "energy_above_hull_meV_per_atom": 80, "magnetic_order": "none"}, "notes_on_the_results": {"notes": ["By Löwdin's projections, Sn's valence shell holds 1.41 s and 2.52 p electrons, of which the p orbital along the axis of Vzz holds 0.83 electrons, and the two across it 0.84 each on average. These counts move charge from anions to cations, so they compare only between sites with like neighbours, and to about 0.03 electron. In our tests an imbalance of under 0.2 electron followed the gradient poorly. In a few test crystals an s electron was worth about +3.6 mm/s of shift, and a p electron −0.4.", "The remaining notes are on the crystal's structure and ground state.", "Spin–orbit coupling takes the ground state's density of states at the Fermi level from 0.29 to 0.38 per eV per atom."]}, "run_times": {"this_property": ["r²SCAN+rVV10 single point with electric field gradients, 2 runs (7 atoms): 20 s (768 k-points) and 36 s (1,620 k-points) on 16 vCPUs (Intel Xeon).", "r²SCAN+rVV10 single point (7 atoms, 384 k-points): 58 s on 4 vCPUs (Intel Xeon).", "Together these used 19 vCPU-minutes."]}}